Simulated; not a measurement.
{"formula": "In3BiSe", "space_group": "P2_1/m", "property": "relaxed structure and formation energy", "method": {"name": "r²SCAN+rVV10", "program": "dft", "known_error": "On compounds with a large volume per atom in our tests, it missed measured formation enthalpies by 0.06 eV per atom and volumes by 1.7% on average. Its competing phases and elements may have used any of our builds. Put on one zero, their energies agreed within 0.13 meV per atom in nine of ten, but about one magnetic run in fifty ended in another state."}, "notes": ["A learned potential took the relaxation's first steps, and DFT finished it. No distortion of lower symmetry was looked for, except any that an order of spins or orbitals brings, so the crystal may be unstable against one.", "The values with spin–orbit coupling rest on a further run, with no atom moved. All the others leave it out.", "The hull is built from a list of measured and predicted phases of these elements, in the same method. Most of those were relaxed by a learned potential and then loosely by DFT, which in a few left the potential's cell as it was.", "Without spin–orbit coupling, which lowers free atoms of Tl, Pb, Bi and Po, the cohesive energy is too high.", "A label such as In1 counts that element's sites, in the structure's order.", "The formation energy is relative to fcc In, rhombohedral Bi and trigonal Se.", "Our list of phases has no other structure of this formula, so none was compared."], "caution": "Some of these results are doubtful; see the notes after them.", "values": {"formation_energy_eV_per_atom": -0.217, "energy_above_hull_meV_per_atom": 61, "cohesive_energy_eV_per_atom": 2.85, "band_gap_eV": 0.0, "states_at_fermi_level_per_eV_per_atom": 0.013, "unenhanced_sommerfeld_coefficient_mJ_per_K2_per_mol_of_atoms": 0.03, "density_g_per_cm3": 7.01, "volume_Å3_per_atom": 29.96, "magnetic_order": "none", "formation_energy_with_spin_orbit_eV_per_atom": -0.207, "band_gap_with_spin_orbit_eV": 0.0, "states_at_fermi_level_with_spin_orbit_per_eV_per_atom": 0.03, "dimensions_of_bonding": 3, "is_polar": false, "nearest_neighbours_Å": {"In–Se": 2.77, "In–In": 2.81, "In–Bi": 2.95}, "neighbours": {"In1": "2 Se at 2.77 Å, 1 In at 2.81 Å and 1 Bi at 2.95 Å", "In2": "3 Se (1 at 2.89 and 2 at 3.19 Å), 3 Bi (2 at 3.36 and 1 at 3.76 Å) and 3 In (1 at 3.54 and 2 at 3.64 Å)", "In3": "3 In (1 at 2.81 and 2 at 3.31 Å) and 3 Bi (2 at 2.95 and 1 at 3.17 Å)", "Bi": "7 In at 2.95 to 3.76 Å", "Se": "5 In (2 at 2.77, 1 at 2.89 and 2 at 3.19 Å)"}, "lowest_mixture_of_other_formulas": [{"formula": "InBi", "space_group": "F-43m", "share_of_atoms": 0.4, "formation_energy_eV_per_atom": -0.04, "structure_is_from": "the Materials Project"}, {"formula": "InSe", "space_group": "R3m", "share_of_atoms": 0.4, "formation_energy_eV_per_atom": -0.654, "structure_is_from": "the Materials Project"}, {"formula": "In", "share_of_atoms": 0.2}], "energy_above_that_mixture_meV_per_atom": 61}, "structure": {"cell": {"a": 6.88, "b": 4.4, "c": 10.348, "beta": 107}, "sites": [["In", "2e", 0.0309, 0.25, 0.1896], ["In", "2e", 0.3118, 0.25, 0.5364], ["In", "2e", 0.6664, 0.25, 0.9767], ["Bi", "2e", 0.4709, 0.25, 0.2182], ["Se", "2e", 0.9736, 0.25, 0.6491]], "relaxed_in": "r²SCAN+rVV10", "before_relaxation": {"source": "a calculated one from the Alexandria database", "space_group": "P2_1/m", "cell": {"a": 7.068, "b": 4.504, "c": 10.313, "beta": 106.44}, "sites": [["In", "2e", 0.0308, 0.25, 0.1838], ["In", "2e", 0.3, 0.25, 0.5339], ["In", "2e", 0.662, 0.25, 0.9747], ["Bi", "2e", 0.4701, 0.25, 0.2219], ["Se", "2e", 0.9702, 0.25, 0.652]]}}, "notes_on_the_results": {"notes": ["The states at the Fermi level are averaged over about 0.1 eV. The mesh of k-points doesn't resolve so few, so they and the Sommerfeld coefficient are only rough.", "Through its 2 Se, In1 shares an edge with 1 In, and corners with 6 In (In–Se–In 105 to 143°). Through its 3 Se, In2 shares edges with 3 In, and corners with 6 In (In–Se–In 87 to 143°). That count leaves out Bi.", "The InBi in the mixture lies 13 meV per atom below a measured form, which is in space group P4/nmm (COD 9008957).", "No moments survive from a start with parallel spins.", "It has no gap, as the valence and conduction bands overlap, by at least 0.04 eV.", "With spin–orbit coupling it has no gap, as the valence and conduction bands overlap by at least 0.06 eV. Without it there is none, as they overlap by at least 0.04 eV. The two overlaps come from different k-points, so a change in them needn't all be the coupling's.", "Its bands, in r²SCAN+rVV10, touch or overlap only slightly, and that functional can close a real gap."]}, "run_times": {"relaxation_and_ground_state": ["The learned potential PET-MAD, first guess at the structure, which DFT may not use (10 atoms): 12 s on 4 vCPUs (Intel Xeon).", "r²SCAN+rVV10 single point, 3 runs (10 atoms, 36 k-points): from 7 s (light settings) to 22 s (spin-polarised, light settings) on 4 vCPUs (Intel Xeon), summing to 43 s.", "r²SCAN+rVV10 relaxation (10 atoms, 60 k-points, 11 steps): 51 s on 4 vCPUs (Intel Xeon 6975P-C).", "r²SCAN+rVV10 relaxation, 2 runs (10 atoms, 140 k-points): 6 s (2 steps) and 50 s (8 steps) on 16 vCPUs.", "r²SCAN+rVV10 single point with band energies, 2 runs (10 atoms, 80 k-points): 8 s (bands at 3 k-points) and 9 s (bands at 149 k-points) on 16 vCPUs.", "r²SCAN+rVV10 single point with band energies, 2 runs (10 atoms, 80 k-points): 18 s (bands at 56 k-points) and 33 s (bands at 74 k-points) on 4 vCPUs (Intel Xeon 6975P-C).", "r²SCAN+rVV10 single point with density of states (10 atoms, 60 k-points, 480-point k-mesh for the density of states): 11 s on 16 vCPUs (AMD EPYC).", "r²SCAN+rVV10+SOC single point with density of states (10 atoms, 60 k-points, 480-point k-mesh for the density of states): 39 s on 16 vCPUs (Intel Xeon).", "r²SCAN+rVV10+SOC single point with band energies (10 atoms, 60 k-points, bands at 14 k-points): 3 s on one H100 GPU.", "Together these used 43 vCPU-minutes and 3 s of an H100."]}}